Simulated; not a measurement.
{"series": "Core levels of the products of the adsorption of Zr(NMe2)4 on α-cristobalite SiO₂(101)", "what_changes": "how the surface is ended", "about": "These values are gathered from the members' own records, and the series may have further members that aren't given here. A pair of members is compared in the methods that have both. The methods disagree on it if two put it in opposite orders, each by more than any stated margin, and it's otherwise too close to tell if one is within that margin. Signs are counted likewise. A percentage is null where the mean size is within the margin. Agreement between methods doesn't show that they're right.", "quantities": [{"quantity": "Zr 3d5/2 binding energy from the clean face's vacuum level, in eV", "methods_and_checks": ["Plane-wave PAW DFT in VASP 6.6.1, as the difference of total energies with and without a core hole, corrected on a surface for the hole's periodic images. Each functional takes the same structure, which r²SCAN+rVV10 in our DFT code relaxed, mostly from a learned potential's proposal. Each element's binding energies are tied to one measured line, so the functionals' agreement on their size shows little, and it's their changes between members that test them. The runs have a frozen core, and on our test molecules r²SCAN's 2p shifts of Al, Si, P and S were on average 6 to 7% larger than all-electron PySCF's, by up to 0.6 eV, and some metals' were off by as large a share or more. A small shift whose initial- and final-state parts nearly cancel can be off by a larger one. A member with unlike atoms of an element gives the sort that its note names. Unless the quantity names an element, that atom can be of another element from one member to the next, as the one that binds comes first. Outside metals each face has its own zero, its vacuum level, so a change of binding energy between faces includes that of their potentials, and spectra wouldn't show it as it stands. Members can differ in their site and coverage, and their own records have the known errors."], "members": [{"member": "α-cristobalite SiO₂(101) with 4.9 F per nm²", "note": "3d5/2 of Zr in C6H18N3Zr, bonded to 3 N, and to F and O of the surface; its sort is unchecked against measurements", "r²SCAN": 187.51, "HSE06": 187.55, "PBEsol": 187.14}, {"member": "α-cristobalite SiO₂(101) with 4.9 single silanols per nm²", "note": "3d5/2 of Zr in C8H26N4Zr, bonded to 4 N, and to 2 O of the surface; its sort is unchecked against measurements", "r²SCAN": 186.94, "HSE06": 186.98, "PBEsol": 186.57}], "agreement": {"margin": 0.1, "all methods": {"on_each_member's_sign": {"agree": 2, "disagree": 0}, "on_each_pair's_order": {"agree": 1, "disagree": 0}}, "HSE06 against r²SCAN": {"on_each_member's_sign": {"agree": 2, "disagree": 0}, "on_each_pair's_order": {"agree": 1, "disagree": 0}, "mean_difference": 0.04, "mean_absolute_difference_as_percent_of_the_mean_size": 0.0, "mean_absolute_difference_in_changes_between_members_as_percent_of_their_mean_size": 0.0}, "PBEsol against r²SCAN": {"on_each_member's_sign": {"agree": 2, "disagree": 0}, "on_each_pair's_order": {"agree": 1, "disagree": 0}, "mean_difference": -0.37, "mean_absolute_difference_as_percent_of_the_mean_size": 0.2, "mean_absolute_difference_in_changes_between_members_as_percent_of_their_mean_size": 0.0}}}, {"quantity": "shift from free Zr(NMe2)4's Zr bonded to 4 N, in eV", "methods_and_checks": ["Plane-wave PAW DFT in VASP 6.6.1, as the difference of total energies with and without a core hole, corrected on a surface for the hole's periodic images. Each functional takes the same structure, which r²SCAN+rVV10 in our DFT code relaxed, mostly from a learned potential's proposal. Each element's binding energies are tied to one measured line, so the functionals' agreement on their size shows little, and it's their changes between members that test them. The runs have a frozen core, and on our test molecules r²SCAN's 2p shifts of Al, Si, P and S were on average 6 to 7% larger than all-electron PySCF's, by up to 0.6 eV, and some metals' were off by as large a share or more. A small shift whose initial- and final-state parts nearly cancel can be off by a larger one. A member with unlike atoms of an element gives the sort that its note names. Unless the quantity names an element, that atom can be of another element from one member to the next, as the one that binds comes first. Outside metals each face has its own zero, its vacuum level, so a change of binding energy between faces includes that of their potentials, and spectra wouldn't show it as it stands. Members can differ in their site and coverage, and their own records have the known errors."], "members": [{"member": "α-cristobalite SiO₂(101) with 4.9 F per nm²", "note": "3d5/2 of Zr in C6H18N3Zr, bonded to 3 N, and to F and O of the surface; counted from free Zr(NMe2)4's Zr bonded to 4 N; its sort is unchecked against measurements", "r²SCAN": 2.29, "HSE06": 2.33, "PBEsol": 2.21}, {"member": "α-cristobalite SiO₂(101) with 4.9 single silanols per nm²", "note": "3d5/2 of Zr in C8H26N4Zr, bonded to 4 N, and to 2 O of the surface; counted from free Zr(NMe2)4's Zr bonded to 4 N; its sort is unchecked against measurements", "r²SCAN": 1.72, "HSE06": 1.76, "PBEsol": 1.64}], "agreement": {"margin": 0.1, "all methods": {"on_each_member's_sign": {"agree": 2, "disagree": 0}, "on_each_pair's_order": {"agree": 1, "disagree": 0}}, "HSE06 against r²SCAN": {"on_each_member's_sign": {"agree": 2, "disagree": 0}, "on_each_pair's_order": {"agree": 1, "disagree": 0}, "mean_difference": 0.04, "mean_absolute_difference_as_percent_of_the_mean_size": 2.0, "mean_absolute_difference_in_changes_between_members_as_percent_of_their_mean_size": 0.0}, "PBEsol against r²SCAN": {"on_each_member's_sign": {"agree": 2, "disagree": 0}, "on_each_pair's_order": {"agree": 1, "disagree": 0}, "mean_difference": -0.08, "mean_absolute_difference_as_percent_of_the_mean_size": 4.0, "mean_absolute_difference_in_changes_between_members_as_percent_of_their_mean_size": 0.0}}}, {"quantity": "N 1s binding energy from the clean face's vacuum level, in eV", "methods_and_checks": ["Plane-wave PAW DFT in VASP 6.6.1, as the difference of total energies with and without a core hole, corrected on a surface for the hole's periodic images. Each functional takes the same structure, which r²SCAN+rVV10 in our DFT code relaxed, mostly from a learned potential's proposal. Each element's binding energies are tied to one measured line, so the functionals' agreement on their size shows little, and it's their changes between members that test them. The runs have a frozen core, and on our test molecules r²SCAN's 2p shifts of Al, Si, P and S were on average 6 to 7% larger than all-electron PySCF's, by up to 0.6 eV, and some metals' were off by as large a share or more. A small shift whose initial- and final-state parts nearly cancel can be off by a larger one. A member with unlike atoms of an element gives the sort that its note names. Unless the quantity names an element, that atom can be of another element from one member to the next, as the one that binds comes first. Outside metals each face has its own zero, its vacuum level, so a change of binding energy between faces includes that of their potentials, and spectra wouldn't show it as it stands. Members can differ in their site and coverage, and their own records have the known errors."], "members": [{"member": "α-cristobalite SiO₂(101) with 4.9 F per nm²", "note": "1s of N in C2H6N, bonded to 2 C, and to Si of the surface; its sort is unchecked against measurements", "r²SCAN": 405.16, "HSE06": 405.23, "PBEsol": 405.22}, {"member": "α-cristobalite SiO₂(101) with 4.9 single silanols per nm²", "note": "1s of N in C8H26N4Zr, bonded to H, 2 C and Zr; the mean of 1 at 404.63 and 1 at 405.70 in r²SCAN; its sort is unchecked against measurements", "r²SCAN": 405.16, "HSE06": 405.26, "PBEsol": 405.2}], "agreement": {"margin": 0.1, "all methods": {"on_each_member's_sign": {"agree": 2, "disagree": 0}, "on_each_pair's_order": {"agree": 0, "disagree": 0, "too_close_to_tell": 1}}, "HSE06 against r²SCAN": {"on_each_member's_sign": {"agree": 2, "disagree": 0}, "on_each_pair's_order": {"agree": 0, "disagree": 0, "too_close_to_tell": 1}, "mean_difference": 0.085, "mean_absolute_difference_as_percent_of_the_mean_size": 0.0, "mean_absolute_difference_in_changes_between_members_as_percent_of_their_mean_size": null}, "PBEsol against r²SCAN": {"on_each_member's_sign": {"agree": 2, "disagree": 0}, "on_each_pair's_order": {"agree": 0, "disagree": 0, "too_close_to_tell": 1}, "mean_difference": 0.05, "mean_absolute_difference_as_percent_of_the_mean_size": 0.0, "mean_absolute_difference_in_changes_between_members_as_percent_of_their_mean_size": null}}}, {"quantity": "shift from free Zr(NMe2)4's N bonded to 2 C and Zr, in eV", "methods_and_checks": ["Plane-wave PAW DFT in VASP 6.6.1, as the difference of total energies with and without a core hole, corrected on a surface for the hole's periodic images. Each functional takes the same structure, which r²SCAN+rVV10 in our DFT code relaxed, mostly from a learned potential's proposal. Each element's binding energies are tied to one measured line, so the functionals' agreement on their size shows little, and it's their changes between members that test them. The runs have a frozen core, and on our test molecules r²SCAN's 2p shifts of Al, Si, P and S were on average 6 to 7% larger than all-electron PySCF's, by up to 0.6 eV, and some metals' were off by as large a share or more. A small shift whose initial- and final-state parts nearly cancel can be off by a larger one. A member with unlike atoms of an element gives the sort that its note names. Unless the quantity names an element, that atom can be of another element from one member to the next, as the one that binds comes first. Outside metals each face has its own zero, its vacuum level, so a change of binding energy between faces includes that of their potentials, and spectra wouldn't show it as it stands. Members can differ in their site and coverage, and their own records have the known errors."], "members": [{"member": "α-cristobalite SiO₂(101) with 4.9 F per nm²", "note": "1s of N in C2H6N, bonded to 2 C, and to Si of the surface; counted from free Zr(NMe2)4's N bonded to 2 C and Zr; its sort is unchecked against measurements", "r²SCAN": 2.32, "HSE06": 2.36, "PBEsol": 2.21}, {"member": "α-cristobalite SiO₂(101) with 4.9 single silanols per nm²", "note": "1s of N in C8H26N4Zr, bonded to H, 2 C and Zr; the mean of 1 at 1.78 and 1 at 2.86 in r²SCAN; counted from free Zr(NMe2)4's N bonded to 2 C and Zr; its sort is unchecked against measurements", "r²SCAN": 2.32, "HSE06": 2.39, "PBEsol": 2.18}], "agreement": {"margin": 0.1, "all methods": {"on_each_member's_sign": {"agree": 2, "disagree": 0}, "on_each_pair's_order": {"agree": 0, "disagree": 0, "too_close_to_tell": 1}}, "HSE06 against r²SCAN": {"on_each_member's_sign": {"agree": 2, "disagree": 0}, "on_each_pair's_order": {"agree": 0, "disagree": 0, "too_close_to_tell": 1}, "mean_difference": 0.055, "mean_absolute_difference_as_percent_of_the_mean_size": 2.4, "mean_absolute_difference_in_changes_between_members_as_percent_of_their_mean_size": null}, "PBEsol against r²SCAN": {"on_each_member's_sign": {"agree": 2, "disagree": 0}, "on_each_pair's_order": {"agree": 0, "disagree": 0, "too_close_to_tell": 1}, "mean_difference": -0.125, "mean_absolute_difference_as_percent_of_the_mean_size": 5.4, "mean_absolute_difference_in_changes_between_members_as_percent_of_their_mean_size": null}}}, {"quantity": "C 1s binding energy from the clean face's vacuum level, in eV", "methods_and_checks": ["Plane-wave PAW DFT in VASP 6.6.1, as the difference of total energies with and without a core hole, corrected on a surface for the hole's periodic images. Each functional takes the same structure, which r²SCAN+rVV10 in our DFT code relaxed, mostly from a learned potential's proposal. Each element's binding energies are tied to one measured line, so the functionals' agreement on their size shows little, and it's their changes between members that test them. The runs have a frozen core, and on our test molecules r²SCAN's 2p shifts of Al, Si, P and S were on average 6 to 7% larger than all-electron PySCF's, by up to 0.6 eV, and some metals' were off by as large a share or more. A small shift whose initial- and final-state parts nearly cancel can be off by a larger one. A member with unlike atoms of an element gives the sort that its note names. Unless the quantity names an element, that atom can be of another element from one member to the next, as the one that binds comes first. Outside metals each face has its own zero, its vacuum level, so a change of binding energy between faces includes that of their potentials, and spectra wouldn't show it as it stands. Members can differ in their site and coverage, and their own records have the known errors."], "members": [{"member": "α-cristobalite SiO₂(101) with 4.9 F per nm²", "note": "1s of C in C6H18N3Zr, bonded to 3 H and N; its sort is unchecked against measurements", "r²SCAN": 292.04, "HSE06": 292.09, "PBEsol": 291.95}, {"member": "α-cristobalite SiO₂(101) with 4.9 single silanols per nm²", "note": "1s of C in C8H26N4Zr, bonded to 3 H and N; its sort is unchecked against measurements", "r²SCAN": 291.35, "HSE06": 291.39, "PBEsol": 291.31}], "agreement": {"margin": 0.1, "all methods": {"on_each_member's_sign": {"agree": 2, "disagree": 0}, "on_each_pair's_order": {"agree": 1, "disagree": 0}}, "HSE06 against r²SCAN": {"on_each_member's_sign": {"agree": 2, "disagree": 0}, "on_each_pair's_order": {"agree": 1, "disagree": 0}, "mean_difference": 0.045, "mean_absolute_difference_as_percent_of_the_mean_size": 0.0, "mean_absolute_difference_in_changes_between_members_as_percent_of_their_mean_size": 1.4}, "PBEsol against r²SCAN": {"on_each_member's_sign": {"agree": 2, "disagree": 0}, "on_each_pair's_order": {"agree": 1, "disagree": 0}, "mean_difference": -0.065, "mean_absolute_difference_as_percent_of_the_mean_size": 0.0, "mean_absolute_difference_in_changes_between_members_as_percent_of_their_mean_size": 7.2}}}, {"quantity": "shift from free Zr(NMe2)4's C bonded to 3 H and N, in eV", "methods_and_checks": ["Plane-wave PAW DFT in VASP 6.6.1, as the difference of total energies with and without a core hole, corrected on a surface for the hole's periodic images. Each functional takes the same structure, which r²SCAN+rVV10 in our DFT code relaxed, mostly from a learned potential's proposal. Each element's binding energies are tied to one measured line, so the functionals' agreement on their size shows little, and it's their changes between members that test them. The runs have a frozen core, and on our test molecules r²SCAN's 2p shifts of Al, Si, P and S were on average 6 to 7% larger than all-electron PySCF's, by up to 0.6 eV, and some metals' were off by as large a share or more. A small shift whose initial- and final-state parts nearly cancel can be off by a larger one. A member with unlike atoms of an element gives the sort that its note names. Unless the quantity names an element, that atom can be of another element from one member to the next, as the one that binds comes first. Outside metals each face has its own zero, its vacuum level, so a change of binding energy between faces includes that of their potentials, and spectra wouldn't show it as it stands. Members can differ in their site and coverage, and their own records have the known errors."], "members": [{"member": "α-cristobalite SiO₂(101) with 4.9 F per nm²", "note": "1s of C in C6H18N3Zr, bonded to 3 H and N; counted from free Zr(NMe2)4's C bonded to 3 H and N (the mean of 8 such atoms, at 290.89 eV in r²SCAN, which lie from 290.81 to 290.98); its sort is unchecked against measurements", "r²SCAN": 1.15, "HSE06": 1.18, "PBEsol": 1.08}, {"member": "α-cristobalite SiO₂(101) with 4.9 single silanols per nm²", "note": "1s of C in C8H26N4Zr, bonded to 3 H and N; counted from free Zr(NMe2)4's C bonded to 3 H and N (the mean of 8 such atoms, at 290.89 eV in r²SCAN, which lie from 290.81 to 290.98); its sort is unchecked against measurements", "r²SCAN": 0.46, "HSE06": 0.47, "PBEsol": 0.44}], "agreement": {"margin": 0.1, "all methods": {"on_each_member's_sign": {"agree": 2, "disagree": 0}, "on_each_pair's_order": {"agree": 1, "disagree": 0}}, "HSE06 against r²SCAN": {"on_each_member's_sign": {"agree": 2, "disagree": 0}, "on_each_pair's_order": {"agree": 1, "disagree": 0}, "mean_difference": 0.02, "mean_absolute_difference_as_percent_of_the_mean_size": 2.5, "mean_absolute_difference_in_changes_between_members_as_percent_of_their_mean_size": 2.9}, "PBEsol against r²SCAN": {"on_each_member's_sign": {"agree": 2, "disagree": 0}, "on_each_pair's_order": {"agree": 1, "disagree": 0}, "mean_difference": -0.045, "mean_absolute_difference_as_percent_of_the_mean_size": 5.6, "mean_absolute_difference_in_changes_between_members_as_percent_of_their_mean_size": 7.2}}}, {"quantity": "shift from the substrate's own line, of a surface atom that the species has changed, in eV", "methods_and_checks": ["Plane-wave PAW DFT in VASP 6.6.1, as the difference of total energies with and without a core hole, corrected on a surface for the hole's periodic images. Each functional takes the same structure, which r²SCAN+rVV10 in our DFT code relaxed, mostly from a learned potential's proposal. Each element's binding energies are tied to one measured line, so the functionals' agreement on their size shows little, and it's their changes between members that test them. The runs have a frozen core, and on our test molecules r²SCAN's 2p shifts of Al, Si, P and S were on average 6 to 7% larger than all-electron PySCF's, by up to 0.6 eV, and some metals' were off by as large a share or more. A small shift whose initial- and final-state parts nearly cancel can be off by a larger one. A member with unlike atoms of an element gives the sort that its note names. Unless the quantity names an element, that atom can be of another element from one member to the next, as the one that binds comes first. Outside metals each face has its own zero, its vacuum level, so a change of binding energy between faces includes that of their potentials, and spectra wouldn't show it as it stands. Members can differ in their site and coverage, and their own records have the known errors."], "members": [{"member": "α-cristobalite SiO₂(101) with 4.9 F per nm²", "note": "2p3/2 of surface Si bonded to 3 O, and to N of the species; its sort is unchecked against measurements", "r²SCAN": -0.66, "HSE06": -0.66, "PBEsol": -0.64}, {"member": "α-cristobalite SiO₂(101) with 4.9 single silanols per nm²", "note": "1s of surface O bonded to Si, and to Zr of the species; its sort is unchecked against measurements", "r²SCAN": -1.66, "HSE06": -1.66, "PBEsol": -1.57}], "agreement": {"margin": 0.1, "all methods": {"on_each_member's_sign": {"agree": 2, "disagree": 0}, "on_each_pair's_order": {"agree": 1, "disagree": 0}}, "HSE06 against r²SCAN": {"on_each_member's_sign": {"agree": 2, "disagree": 0}, "on_each_pair's_order": {"agree": 1, "disagree": 0}, "mean_difference": 0.0, "mean_absolute_difference_as_percent_of_the_mean_size": 0.0, "mean_absolute_difference_in_changes_between_members_as_percent_of_their_mean_size": 0.0}, "PBEsol against r²SCAN": {"on_each_member's_sign": {"agree": 2, "disagree": 0}, "on_each_pair's_order": {"agree": 1, "disagree": 0}, "mean_difference": 0.055, "mean_absolute_difference_as_percent_of_the_mean_size": 4.7, "mean_absolute_difference_in_changes_between_members_as_percent_of_their_mean_size": 7.0}}}]}